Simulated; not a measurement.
{"formula": "Na3Pd3Cd2", "space_group": "P-62m", "property": "optical response and colour of a metal", "method": {"name": "r²SCAN", "program": "dft", "known_error": "In our tests on 21 metals, its reflectance near 633 nm missed the measured one by 4 percentage points in the median, but by 19 to 28 in copper, TiN and AuAl₂, and in an earlier test by 38 in VN."}, "notes": ["The spectrum is that of independent particles, without local fields or spin–orbit coupling. The free electrons' damping isn't calculated, but taken as 0.1 eV. The transitions between bands are smeared by 0.1 eV, and their lifetimes, which would smooth peaks and dips, are left out.", "A reflectance is a flat surface's at normal incidence, and the colour is that of its mirror reflection in daylight. They and ε are means over polarisations. The film is free-standing and has that mean ε, and the sunlight is AM1.5G. The sphere is far smaller than the wavelength, and a value for a range is a mean over photon energy.", "The lowest plasmon is taken as the first energy at which ε₁ rises through zero with an ε₂ under 2, or under 5 if that zero is sharp. The strongest peak of energy loss can lie far higher."], "structure": {"cell": {"a": 7.822, "c": 2.943}, "sites": [["Na", "3f", 0.2464, 0, 0], ["Pd", "3g", 0.6001, 0, 0.5], ["Cd", "2c", "1/3", "2/3", 0]], "relaxed_in": "r²SCAN", "starting_structure": "a calculated one from the Alexandria database"}, "values": {"unscreened_plasma_energy_of_free_electrons_eV": 5.06, "least_unscreened_plasma_energy_over_polarisations_eV": 4.19, "polarisation_of_plasmon_and_onset": "along c", "lowest_plasmon_eV": 7.9, "interband_onset_eV": 0.6, "reflectance_percent": {"450 nm": 58, "550 nm": 56, "633 nm": 60, "650 nm": 61}, "permittivity_at_633_nm": {"ε1": -6.8, "ε2": 12}, "interband_ε2": {"0.5 eV": 38, "0.75 eV": 40, "1 eV": 31, "1.25 eV": 13, "1.5 eV": 13, "2 eV": 11, "3 eV": 6.3, "5 eV": 2.6}, "plasmonic_quality_−ε1/ε2_at_633_nm": 0.57, "colour_CIELAB": {"L*": 80, "a*": 1, "b*": -1, "C*": 1}, "sunlight_absorbed_by_an_opaque_piece_percent": 34, "daylight_through_a_10_nm_film_percent": 35, "width_of_hyperbolic_range_eV": 0.0, "absorption_of_a_small_sphere_in_water_um2_per_um3": {"400 to 700 nm": 28, "700 to 1350 nm": 6.9}, "mean_interband_ε2_from_800_to_2500_nm": 26}, "ground_state": {"method": "r²SCAN", "program": "dft", "energy_above_hull_meV_per_atom": 19, "magnetic_order": "none"}, "notes_on_the_results": {"notes": ["The free electrons' plasma energy is 5.06 eV (4.2 across c and 6.5 along c). The plasmon is given for light polarised along c, where the crystal conducts best. With the transitions between bands, the lowest plasmon lies at 7.90 eV, where that polarisation's ε₁ rises through zero and ε₂, with the free electrons' part, is 1.4. By axis, the lowest plasmons are: 6.45 eV across c and 7.90 eV along c.", "For light polarised along c, the ε₂ of the transitions between bands first reaches 1 at 0.60 eV. A clear window, in which it stays under 1 just above the plasmon, is looked for only where the plasmon lies under 5 eV.", "Between 0.5 and 5 eV, a small sphere of it in water absorbs with its most prominent peak at 4.48 eV, where its cross-section for each volume is 129 μm² per μm³ and ε is −2.3 + 2.7i for the polarisation that absorbs most. The sphere's plasmon needs ε₁ near −3.5 and a small ε₂.", "From 6.46 eV to 7.89 eV, ε₁ is negative for one polarisation and positive for another. But to count as hyperbolic it has to be larger in size than ε₂ in both, and no such range is 0.05 eV wide. Within that stretch it comes nearest at 6.84 eV, where ε is 0.22 + 1.4i across c and −0.23 + 1.8i along c."]}, "run_times": {"this_property": ["r²SCAN single point with independent-particle optics (8 atoms, 540 k-points, 125 bands, k·p interpolation between the k-points): 61 s on 4 vCPUs (AMD EPYC)."]}}